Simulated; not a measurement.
{"formula": "ScTiCu4ZnGa", "space_group": "P4/mmm", "property": "orbital make-up of the electronic states", "method": {"name": "r²SCAN, with Löwdin's projections of the states", "program": "our DFT code", "known_error": "In our tests on 61 crystals, our DFT code and VASP agreed within 0.05 eV on a centre and 1 point on a share nine times in ten, but another choice of orbitals often changes a share by 10 to 60% of itself, and typically moves a centre by 0.1 eV, or by 0.3 for an early metal's d and 0.7 for a metal's p."}, "notes": ["Our DFT code projects the states on free atoms' orbitals, made orthogonal by Löwdin's method, and our own script averages over energy, so counts and shares are approximate.", "A shell's centre is the mean energy of the middle 80% of its filled states, over all its element's atoms, and its marks are the means around their 10% and 90% points. Its count includes its share of the bonds, so a formally empty shell has one too.", "In our tests against measurement (in arXiv:1505.05245 and arXiv:2007.11150), r²SCAN put the d states of Zn and Cd 1.6 to 3.2 eV too high.", "Energies are from the Fermi level, and states are counted down to −12 eV, or −17 for Sc 3d, Ti 3d, Zn 3d, Ga 4s and Ga 4p. A shell may have gaps between its marks, so its centre is a mean and needn't be a level. Weight in a distant band can pull a mark far out, and the centre too.", "Densities of states are of both spins, and are converged to about 5%, except beside narrow peaks and in dips. Those at the Fermi level are averaged over about 0.1 eV, so beside a steep edge they take in its tail.", "The rest of the states lies in shells that aren't named, such as most elements' outer s, or in no orbital, as between the atoms. Most metals' empty p shells aren't projected on, so their neighbours' counts and shares take in part of that weight.", "The d shell of Sc is wide enough to take in part of the neighbours' states, so its weight in the filled states and at the Fermi level can be too high."], "structure": {"cell": {"a": 4.278, "c": 6.005}, "sites": [["Sc", "1a", 0, 0, 0], ["Ti", "1d", 0.5, 0.5, 0.5], ["Cu", "4i", 0, 0.5, 0.2653], ["Zn", "1b", 0, 0, 0.5], ["Ga", "1c", 0.5, 0.5, 0]], "relaxed_in": "r²SCAN", "starting_structure": "a calculated one from the Open Quantum Materials Database"}, "values": {"filled_shells": {"Sc 3d": {"electrons_per_atom": 2.1, "centre_eV": -2.25, "lower_mark_eV": -5.7, "upper_mark_eV": -0.2}, "Ti 3d": {"electrons_per_atom": 3.2, "centre_eV": -1.95, "lower_mark_eV": -4.9, "upper_mark_eV": -0.2}, "Cu 3d": {"electrons_per_atom": 9.7, "centre_eV": -3.46, "lower_mark_eV": -4.3, "upper_mark_eV": -2.6}, "Zn 3d": {"electrons_per_atom": 10.0, "centre_eV": -7.34, "lower_mark_eV": -7.5, "upper_mark_eV": -6.9}, "Ga 4s": {"electrons_per_atom": 1.3, "centre_eV": -7.02, "lower_mark_eV": -8.9, "upper_mark_eV": -2.4}, "Ga 4p": {"electrons_per_atom": 3.0, "centre_eV": -3.08, "lower_mark_eV": -5.9, "upper_mark_eV": -0.8}}, "states_at_the_fermi_level_per_eV_per_atom": 0.4, "mean_states_per_eV_per_atom_in_ranges_from_the_fermi_level": {"−1.5 to 0 eV": 0.51, "−0.3 to 0 eV": 0.5, "0 to 0.3 eV": 0.29, "0 to 1.5 eV": 0.43}, "shares_at_the_fermi_level_percent": {"Ti 3d": 34, "Sc 3d": 26, "Cu 3d": 14, "Ga 4p": 7, "Ga 4s": 1, "the rest": 19}, "states_at_the_fermi_level_per_eV_per_atom_of_its_element": {"Sc 3d": 0.81, "Ti 3d": 1.07, "Cu 3d": 0.11, "Zn 3d": 0.008, "Ga 4s": 0.019, "Ga 4p": 0.21}}, "ground_state": {"method": "r²SCAN", "program": "our DFT code", "energy_above_hull_meV_per_atom": 14, "magnetic_order": "none"}, "notes_on_the_results": {"notes": ["Within 1.5 eV of the Fermi level the density of states, per eV and atom and averaged over about 0.1 eV, is highest (0.96) at +1.45 eV. Within 1.5 eV of the Fermi level it is lowest (0.25) at +0.30 eV."]}, "run_times": {"this_property": ["Our DFT code, r²SCAN single point with density of states (8 atoms, 384 k-points, 2,475-point k-mesh for the density of states): 35 s on 4 vCPUs (AMD EPYC)."]}}